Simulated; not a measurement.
{"formula": "RaCaGe", "space_group": "P4/nmm", "property": "refractive index and optical absorption", "method": {"name": "r²SCAN by independent particles, moved to HSE06's gap, without excitons, local fields, phonons or spin–orbit coupling", "program": "our DFT code", "known_error": "In our tests on 54 crystals with direct gaps over 1.2 eV, it missed the refractive index measured below the gap by 3% on average, while Abbe numbers were about a quarter too high, and absorption near the edge was often only half the measured."}, "notes": ["The remaining notes are on the crystal's structure and ground state.", "Nearly all the compounds of Ra from which the hull is built are copies of like elements' compounds, so a missing competing phase is likelier than usual."], "caution": "Some of these results are doubtful; see the notes after them.", "values": {"refractive_index_at_long_wavelengths": 3.8, "electronic_permittivity": 14.4, "refractive_index_at_589_nm": 4.59, "refractive_index_at_589_nm_by_polarisation": {"across c": 4.38, "along c": 5.0}, "birefringence_at_long_wavelengths": 0.048, "birefringence_at_589_nm": 0.623, "abbe_number": null, "onset_of_direct_absorption_at_1_per_μm_eV": 0.49, "onset_above_band_gap_eV": 0.01, "onset_of_direct_absorption_at_10_per_μm_eV": 1.48, "direct_absorption_at_589_nm_per_μm": 42, "efficiency_of_an_ideal_solar_cell_0.5_μm_thick_by_direct_absorption_percent": 13.6}, "structure": {"origin_choice": 2, "cell": {"a": 5.139, "c": 8.11}, "sites": [["Ra", "2c", 0.25, 0.25, 0.3617], ["Ca", "2a", 0.75, 0.25, 0], ["Ge", "2c", 0.25, 0.25, 0.7884]], "relaxed_in": "r²SCAN", "starting_structure": "a guess, made by putting other elements into another crystal's structure, with its cell estimated from like compounds, by learned potentials and a fit to DFT's volumes"}, "ground_state": {"method": "r²SCAN", "program": "our DFT code", "energy_above_hull_meV_per_atom": 0, "magnetic_order": "none"}, "repeats": [{"of": "an absorption spectrum", "report": ["Where the record gives no value, any figure that this repeat has for it isn't a value either.", "Optical spectrum by independent particles, in VASP with r²SCAN, on the structure that r²SCAN relaxed in our DFT code, without excitons, local fields, phonons or spin–orbit coupling. It takes from our DFT code what the highest bands add to ε₁. VASP's own direct gap at our DFT code's k-point is 0.28 eV, against 0.27 in our DFT code. VASP's spectrum is moved to the first run's gaps in HSE06, which weren't repeated here. VASP's usual k-meshes left some of the spectrum's values unsettled, so they are all from a denser run.", "It gives: Kane energy of the transition across the least direct gap, 1.44 eV; absorption coefficient at 589 nm, 41.19 per μm; spread of the onset of absorption between polarisations, 0.76 eV; birefringence at 589 nm, 0.579; electronic permittivity by independent particles, 14.27; limiting solar efficiency of a film 500 nm thick, 13.4%.", "What follows moves so much on a coarser k-mesh that VASP's result doesn't count as converged, and so it is set aside: photon energy at which absorption reaches 1 per μm, 0.55 eV (0.60 eV on the coarser); height of the onset of absorption above the band gap, 0.07 eV (0.12 eV on the coarser); refractive index at 589 nm, 4.53 (4.47 on the coarser); long-wave birefringence by independent particles, 0.057 (0.071 on the coarser)."]}], "notes_on_the_results": {"notes": ["Every transition is moved up by 0.21 eV, which makes the least direct gap 0.48 eV, as in HSE06. That is also its band gap.", "The transition across r²SCAN's least direct gap, at Γ, is allowed: its Kane energy 2|p|²/m is 1.44 eV, as a mean over polarisations (2.2 across c and 0.00 along c). That is summed over the 2 transitions within about 0.03 eV of the lowest.", "Some polarisation reaches 1 per μm at 0.48 eV, and at 1.29 eV all of them do, a spread of 0.80 eV. By axis, it is first reached at 0.48 eV across c and 1.29 eV along c.", "Up to 7 eV, the mean ε₂, smoothed by 0.1 eV, has peaks of 3.6 at 0.7 eV and 21 at 2.7 eV.", "Light of 589 nm lies above the direct gap, so the index there is the real part of a complex one, which we haven't tested and which can change fast with the wavelength. The mean index doesn't rise from 656 nm to 486, where it is 4.42 and 3.95, so it has no Abbe number.", "Sunlight (AM1.5G) offers 66.8 mA/cm² above the band gap of 0.48 eV, of which a film 500 nm thick on a mirror, with no reflection at its front, absorbs 65.4. With only the radiative loss of a perfect absorber with that gap, a film's efficiency would be 13.6%.", "Spin–orbit coupling, which is left out, narrows the least direct gap by 0.09 eV, and may move the onsets by as much.", "The onsets share the error of HSE06's gap. In our tests on 27 semiconductors to which it gave under 1 eV, HSE06 missed the measured gap by 0.2 eV on average.", "The remaining notes are on the crystal's structure and ground state.", "An estimate puts this formula's other structure higher. It rests on a stored DFT result in our DFT code's r²SCAN+rVV10, shifted by a fit to the scale of our DFT code's r²SCAN. Only the shift depends on a structure that a learned potential relaxed.", "In r²SCAN, a gap as narrow as this crystal's is often half the real one, or less."]}, "run_times": {"this_property": ["Our DFT code, HSE06 single point with band energies, 2 runs (6 atoms, 64 k-points): 20 s (bands at 3 k-points) and 21 s (bands at 2 k-points) on 16 vCPUs (Intel Xeon).", "Our DFT code, r²SCAN single point with independent-particle optics, 2 runs (6 atoms, 150 k-points): 30 s (1 k-point for the optics, 29 empty bands) and 6.1 min (57 empty bands, k·p interpolation between the k-points) on 4 vCPUs (Intel Xeon).", "Together these used 37 vCPU-minutes."]}}